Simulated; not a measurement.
{"step": "MoO(acac)2* → MoO(acac)* + acac*", "abbreviations": {"acac": "acetylacetonate, C5H7O2"}, "face": "Mo(110)", "about": "Part of a network of reactions for the thermal atomic layer deposition of Mo on itself. The slab was cut from the crystal at rev-vdW-DF2's lattice (a = 3.149 Å), and is 6.7 Å thick, with its lowest 50% of atoms held. In rev-vdW-DF2's tests of this slab with Cl, CO and an adatom, a finer k-mesh than the energies' moved an energy of adsorption by up to 0.03 eV (1.5%), a wider cell (where the site was the same) by 0.02 eV (0.8%), and more held layers by 0.02 eV (0.9%), where the percentages are of those energies' mean size. ", "method": "Plane-wave PAW DFT in our DFT code. rev-vdW-DF2 made the structures and vibrations, from starts that learned potentials proposed, and r²SCAN+rVV10, optB88-vdW and RPBE are single points on those structures. optB88-vdW is close kin to rev-vdW-DF2, so their agreement shows little, and RPBE has no dispersion, so it binds large fragments too weakly. A star marks what is adsorbed. Each fragment is alone in its cell on a clean face, where a film that grows is crowded and rough. Energies are electronic, with no zero-point energy unless they say so. The slab is Mo100, with its lowest 50 atoms held, in a cell of 1.75 nm² by 25 Å, with a dipole correction. Its k-mesh is 2×2 shifted for structures and 3×3 for energies, which are extrapolated from a Gaussian smearing of 0.2 eV. Each energy had a search for lower electronic states. rev-vdW-DF2's also tested for a magnet, and the other methods have spin only where it found one. Wavenumbers are with the slab held still, so by the reduced mass the stretch of a bond to one of its atoms is too low, by up to about half where that atom is much the lighter. Reactants and products are each at their lowest found, and apart, from runs that aren't among those timed here. Atoms count as bonded within 1.22 times the sum of their covalent radii plus 0.1 Å, and hollows of different stacking aren't told apart.", "search": "The learned potential PET-MAD began 32 scans, and refined the lowest, which it also tried at 24 other places. Another learned potential climbed from 32 copies of the lowest tops. A second search began from a low pose of MoO(acac)2* that DFT had relaxed. DFT tried 2 of the lowest paths, and a lower one may exist. Moves between sites and conformers are taken to be faster than the step. One calculator jumped between all these structures, which is the likely cause of any warning on its trajectory's energy.", "known_errors": ["Against 15 barriers of small molecules on Ru, Rh, Ir and NiAl, derived from measurements (three are those of functionals that match molecular beams, one of them RPBE), the mean absolute error was 0.41 eV (46% of the mean size) in rev-vdW-DF2, 0.50 (55%) in r²SCAN+rVV10, 0.35 (39%) in optB88-vdW and 0.16 (18%) in RPBE. On average rev-vdW-DF2 put the 7 from the gas 0.56 eV (77%) too low, the 5 splittings on the surface 0.29 eV (31%) too low and the 3 recombinations 0.28 eV (22%) too high. In rev-vdW-DF2, 29 differences between them of over 0.2 eV (0.87 on average) were 58% off, and 86% had the right sign. So rev-vdW-DF2 missed our pass mark (0.2 eV and 25%, with differences under 50% off and 85% right in sign). RPBE met it. Trends between faces are barely tested. No measured case had a halogen, a precursor or a large ligand, or was on Mo or a silicide.", "In all 26 whole reactions that were checked against tabulated enthalpies (of metal halides, carbonyls and RuO₄), all four methods put the way from the gaseous precursor to the film too far uphill, by a mean 1.6 to 1.9 eV a molecule (47% to 57% of the mean size). Their spread doesn't show this error, and how it's shared among the steps is unknown.", "A random 162 steps were searched again on PET-MAD alone, about three times as hard and from another seed. In rev-vdW-DF2 its top was over 0.1 eV lower (about 14% of a typical barrier) in 24, and that much higher in 11. Only 10 of the lower ones were converged saddles that lead to the products, and those were at most 0.5 eV lower.", "As a test of the program alone, VASP made r²SCAN+rVV10 single points on the same structures for 1099 steps of smaller fragments without spin. Its barriers differed from our DFT code's by a mean 0.004 eV (0.6% of their mean size), and by at most 0.03."], "outcome": "The top is a saddle that was converged on DFT's forces, with a negative curvature along its mode. DFT relaxations from its two sides gave the structures before and after it. Those could stop at 0.05 eV/Å, so either may be a shelf and no true minimum.", "top_above_the_reactants_eV": {"rev-vdW-DF2": 0.5, "r²SCAN+rVV10": 0.56, "optB88-vdW": 0.38, "RPBE": 0.2, "range": "0.36 eV, 88% of their mean size (0.18 eV without RPBE)"}, "reaction_energy_eV": {"rev-vdW-DF2": -0.81, "r²SCAN+rVV10": -0.89, "optB88-vdW": -0.86, "RPBE": -1.17, "range": "0.36 eV, 39% of their mean size (0.08 eV without RPBE)", "signs": "agree"}, "rates": {"about": "By transition-state theory, at kT/h over the highest in free energy of the top and the two sides, with no tunnelling, diffusion or count of equivalent paths. Where two fragments meet, a constant is per site, and is to be multiplied by both coverages. The adsorbate's atoms vibrate harmonically on a rigid slab, with imaginary modes and those under 50 cm⁻¹ raised to that, which understates the entropy of what is loosely bound.", "°C": [200, 300, 400], "forward": {"rev-vdW-DF2_zero_point_change_to_the_top_eV": 0.03, "rev-vdW-DF2_prefactor_over_the_top_at_300_°C_per_s": "4.0e+13", "log10_rate_constant_per_s": {"rev-vdW-DF2": [7.9, 8.9, 9.7], "r²SCAN+rVV10": [7.2, 8.4, 9.2], "optB88-vdW": [9.2, 10.0, 10.6], "RPBE": [11.1, 11.6, 12.0], "range": [3.9, 3.2, 2.8], "range_without_RPBE": [2.0, 1.6, 1.4]}}, "backward": {"rev-vdW-DF2_zero_point_change_to_the_top_eV": 0.02, "rev-vdW-DF2_prefactor_over_the_top_at_300_°C_per_s": "5.6e+12", "log10_rate_constant_per_s": {"rev-vdW-DF2": [-1.5, 1.0, 2.8], "r²SCAN+rVV10": [-2.9, -0.2, 1.8], "optB88-vdW": [-0.6, 1.7, 3.4], "RPBE": [-2.0, 0.6, 2.4], "range": [2.3, 1.9, 1.6], "range_without_RPBE": [2.3, 1.9, 1.6]}}}, "in_rev-vdW-DF2": {"apart": {"MoO(acac)2*": "Mo to 4 Mo; C to 1 Mo (×4); H to 1 Mo (×2); C to 2 Mo (×3); O to 1 Mo (×3); O to 3 Mo", "MoO(acac)*": "Mo to 4 Mo; C to 1 Mo (×2); O to 3 Mo (×2); C to 2 Mo", "acac*": "C to 1 Mo (×2); O to 2 Mo (×2); C to 2 Mo"}, "along_the_path": {"before": {"eV_against_the_top_on_the_structures_mesh": -0.05, "parting_Mo1–O21_Å": 2.23, "bonded": "Mo to 5 Mo; C to 1 Mo (×3); C to 2 Mo (×2); O to 1 Mo; O to 2 Mo (×3)"}, "top": {"eV_against_the_top_on_the_structures_mesh": 0.0, "parting_Mo1–O21_Å": 2.65, "bonded": "Mo to 4 Mo; C to 1 Mo (×3); C to 2 Mo (×2); O to 1 Mo; O to 2 Mo (×3)"}, "after": {"eV_against_the_top_on_the_structures_mesh": -0.17, "parting_Mo1–O21_Å": 3.72, "bonded": "Mo to 3 Mo; C to 1 Mo (×4); C to 2 Mo; O to 1 Mo; O to 3 Mo; O to 2 Mo (×2)"}}, "at_the_top": {"bonds_to_the_slab_Å": {"Mo1–Mo(s)": [2.32, 2.84, 3.13, 3.16], "C8–Mo(s)": [2.42], "C10–Mo(s)": [2.43, 2.5], "O15–Mo(s)": [2.12], "C20–Mo(s)": [2.27], "O21–Mo(s)": [2.12, 2.16], "C22–Mo(s)": [2.42, 2.55], "C24–Mo(s)": [2.22], "O29–Mo(s)": [2.12, 2.16], "O30–Mo(s)": [2.06, 2.13]}, "own_bonds_Å": {"C2–C6": 1.5, "Mo1–O7": 2.02, "C6–O7": 1.3, "C6–C8": 1.41, "C8–C10": 1.47, "C10–C11": 1.52, "Mo1–O15": 2.1, "C10–O15": 1.42, "C16–C20": 1.51, "C20–O21": 1.42, "C20–C22": 1.47, "C22–C24": 1.47, "C24–C25": 1.51, "C24–O29": 1.41, "Mo1–O30": 1.96}, "bader_charge_e": -2.85, "bader_charges_e": {"Mo1": 1.22, "C2": 0.01, "C6": 0.69, "O7": -1.14, "C8": -0.19, "C10": 0.23, "C11": 0.01, "O15": -1.07, "C16": 0.03, "C20": 0.25, "O21": -1.08, "C22": -0.25, "C24": 0.29, "C25": 0.03, "O29": -1.07, "O30": -1.07}, "work_function_eV": {"clean": 4.84, "with_it": 4.05}, "d_band_centre_of_the_bonded_atoms_when_clean_eV": -0.2, "largest_move_of_a_slab_atom_Å": 0.23, "wavenumbers_cm-1": "14i 42 85 97 104 119 137 139 150 159 164 187 201 205 215 223 237 246 249 265 270 291 307 340 355 364 396 400 408 425 435 473 478 512 526 544 549 562 632 643 720 753 766 782 845 897 902 959 968 991 995 998 1006 1011 1039 1054 1107 1161 1167 1191 1197 1336 1337 1343 1344 1349 1361 1402 1403 1406 1409 1415 1418 1425 1427 1446 2884 2892 2899 2934 2934 2952 2973 2984 2988 3017 3019 3026 3036 3039", "structure_Å": "Mo1 0.00 0.00 2.02; C2 3.96 0.18 3.63; H3 3.86 0.14 4.73; H4 4.12 -0.85 3.27; H5 4.83 0.80 3.37; C6 2.69 0.73 3.05; O7 1.64 -0.01 3.20; C8 2.64 2.02 2.46; H9 3.52 2.64 2.67; C10 1.41 2.77 2.20; C11 1.30 4.07 2.98; H12 0.42 4.64 2.65; H13 1.20 3.85 4.05; H14 2.20 4.69 2.84; O15 0.17 2.08 2.25; C16 -0.67 -4.13 3.27; H17 -0.22 -3.73 4.20; H18 -0.89 -5.20 3.42; H19 -1.61 -3.61 3.07; C20 0.29 -3.96 2.11; O21 0.49 -2.59 1.77; C22 1.53 -4.76 2.14; H23 1.43 -5.68 2.73; C24 2.92 -4.30 2.07; C25 3.88 -4.77 3.13; H26 3.72 -4.20 4.07; H27 3.75 -5.84 3.33; H28 4.93 -4.60 2.82; O29 3.14 -2.95 1.69; O30 -1.60 -1.07 1.69; Mo(s) -0.91 -2.41 0.18; Mo(s) -2.05 0.09 0.05; Mo(s) 0.95 0.02 -0.10; Mo(s) -0.08 2.55 0.20; Mo(s) 2.64 2.57 0.10; Mo(s) -0.02 -5.05 0.14; Mo(s) 1.84 -2.46 0.09; Mo(s) 2.69 -5.24 0.07; Mo(s) 4.52 -2.59 0.07"}}, "notes": ["Whatever has over nine atoms other than H is in a wider cell than the rest. Each energy is taken against its own cell's clean slab."], "run_times": ["a search for a fragment's poses with the learned potential PET-MAD (130 atoms): 1,041 s on 16 vCPUs (AMD EPYC).", "a search for a step's saddles with the learned potential PET-MAD, 2 runs (130 atoms): 1,583 to 2,482 s each on 16 vCPUs (AMD EPYC).", "rev-vdW-DF2 search for a saddle and its ends in our DFT code, with the learned potential PET-MAD choosing the steps, 2 runs (130 atoms): 1,770 to 2,112 s each on 16 vCPUs (AMD EPYC).", "rev-vdW-DF2 relaxation of a slab in our DFT code (100 atoms): 112 s on 16 vCPUs (AMD EPYC).", "rev-vdW-DF2 single point on a slab in our DFT code, with a search for lower electronic states, 3 runs (100 to 130 atoms): 64 to 1,378 s each on 16 vCPUs (AMD EPYC, Intel Xeon).", "r²SCAN+rVV10 single point on a slab in our DFT code, with a search for lower electronic states, 2 runs (100 to 130 atoms): 253 to 456 s each on 16 vCPUs (AMD EPYC).", "optB88-vdW single point on a slab in our DFT code, with a search for lower electronic states, 2 runs (100 to 130 atoms): 78 to 204 s each on 16 vCPUs (AMD EPYC, Intel Xeon).", "RPBE single point on a slab in our DFT code, with a search for lower electronic states, 2 runs (100 to 130 atoms): 63 to 91 s each on 16 vCPUs (AMD EPYC).", "searches for saddles and their ends with a learned potential, and not DFT (130 atoms): 30 s on one shared H100.", "rev-vdW-DF2 force constants of an adsorbate by finite differences in our DFT code, 5 runs (130 atoms): 1,921 to 4,280 s each on 16 vCPUs (Intel Xeon)."]}